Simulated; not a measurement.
{"formula": "CaRhPd2In4", "space_group": "R-3m", "property": "optical response and colour of a metal", "method": {"name": "r²SCAN", "program": "dft", "known_error": "In our tests on 21 metals, its reflectance near 633 nm missed the measured one by 4 percentage points in the median, but by 19 to 28 in copper, TiN and AuAl₂, and in an earlier test by 38 in VN."}, "notes": ["The spectrum is that of independent particles, without local fields or spin–orbit coupling. The free electrons' damping isn't calculated, but taken as 0.1 eV. The transitions between bands are smeared by 0.1 eV, and their lifetimes, which would smooth peaks and dips, are left out.", "A reflectance is a flat surface's at normal incidence, and the colour is that of its mirror reflection in daylight. They and ε are means over polarisations. The film is free-standing and has that mean ε, and the sunlight is AM1.5G. The sphere is far smaller than the wavelength, and a value for a range is a mean over photon energy.", "The lowest plasmon is taken as the first energy at which ε₁ rises through zero with an ε₂ under 2, or under 5 if that zero is sharp. The strongest peak of energy loss can lie far higher. Over 8 eV ε₁ often grazes zero, so the plasmon can be many eV wide, and another zero could have counted. Its energy hasn't been tested against measurement."], "structure": {"cell": {"a": 4.501, "c": 28.987}, "sites": [["Ca", "3a", 0, 0, 0], ["Rh", "3b", 0, 0, 0.5], ["Pd", "6c", 0, 0, 0.2322], ["In", "6c", 0, 0, 0.1338], ["In", "6c", 0, 0, 0.4021]], "relaxed_in": "r²SCAN", "starting_structure": "a calculated one from the Alexandria database"}, "values": {"unscreened_plasma_energy_of_free_electrons_eV": 4.83, "least_unscreened_plasma_energy_over_polarisations_eV": 3.17, "polarisation_of_plasmon_and_onset": "across c", "lowest_plasmon_eV": 11.9, "interband_onset_eV": null, "reflectance_percent": {"450 nm": 40, "550 nm": 54, "633 nm": 62, "650 nm": 62}, "permittivity_at_633_nm": {"ε1": -6.4, "ε2": 13}, "interband_ε2": {"0.5 eV": 49, "0.75 eV": 35, "1 eV": 28, "1.25 eV": 22, "1.5 eV": 15, "2 eV": 12, "3 eV": 8.0, "5 eV": 6.5}, "plasmonic_quality_−ε1/ε2_at_633_nm": 0.48, "colour_CIELAB": {"L*": 78, "a*": 2, "b*": 14, "C*": 14}, "sunlight_absorbed_by_an_opaque_piece_percent": 40, "daylight_through_a_10_nm_film_percent": 38, "width_of_hyperbolic_range_eV": 0.0, "absorption_of_a_small_sphere_in_water_um2_per_um3": {"400 to 700 nm": 26, "700 to 1350 nm": 5.7}, "mean_interband_ε2_from_800_to_2500_nm": 29}, "ground_state": {"method": "r²SCAN", "program": "dft", "energy_above_hull_meV_per_atom": 97, "magnetic_order": "none"}, "notes_on_the_results": {"notes": ["The free electrons' plasma energy is 4.83 eV (5.5 across c and 3.2 along c). The plasmon is given for light polarised across c, where the crystal conducts best. That polarisation's ε₁ first rises through zero at 3.42 eV, but with an ε₂ of 7.8 that is too damped to count as a plasmon. The lowest zero that is sharp, or has little loss, is the plasmon at 11.90 eV.", "For light polarised across c, the ε₂ of the transitions between bands is already over 1 at 0.3 eV, the lowest energy that is looked at, so no onset is given. A clear window, in which it stays under 1 just above the plasmon, is looked for only where the plasmon lies under 5 eV.", "At 633 nm, depending on the polarisation, it reflects 65% across c and 55% along c, a contrast of 9 points by the unrounded values.", "The absorption of a small sphere of it in water has no strong, clear peak between 0.5 and 5 eV, but rises to 75 μm² per μm³ by 5 eV. The sphere's plasmon needs ε₁ near −3.5 and a small ε₂.", "From 3.64 eV to 4.81 eV, ε₁ is negative for one polarisation and positive for another, and that is the widest of several such stretches. But to count as hyperbolic it has to be larger in size than ε₂ in both, and no such range is 0.05 eV wide. Within that stretch it comes nearest at 4.12 eV, where ε is −1.2 + 7.3i across c and 2.1 + 7.9i along c."]}, "run_times": {"this_property": ["r²SCAN single point with independent-particle optics (8 atoms, 432 k-points, 128 bands, k·p interpolation between the k-points): 2.0 min on 4 vCPUs (Intel Xeon)."]}}